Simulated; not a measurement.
{"formula": "GdRu2B2", "space_group": "Fddd", "property": "magnetic moments under pressure", "method": {"name": "r²SCAN, from cells of slightly less and more volume with the shape and atoms relaxed, at 0 K", "program": "dft", "known_error": "In our tests of r²SCAN on three strongly magnetic metals, the net moment's fall with pressure was within 12% of the measured one in two of them, but three times too small in YFe₂, and in 29 crystals whose d ln m/d ln V was 1 or more, another meta-GGA found no magnetic order in half, and typically differed by a factor of two in the rest."}, "notes": ["The remaining notes are on the crystal's structure and ground state.", "r²SCAN can choose the wrong magnetic order in a metal."], "caution": "The crystal's structure or ground state is in some doubt; see the notes after the results.", "values": {"log_moment_slope_with_log_volume": 0.08, "hydrostatic_bulk_modulus_GPa": 188}, "structure": {"origin_choice": 2, "cell": {"a": 6.58, "b": 8.953, "c": 9.785}, "sites": [["Gd", "8a", 0.125, 0.125, 0.125], ["Ru", "16g", 0.125, 0.125, 0.487], ["B", "16f", 0.125, 0.4382, 0.125]], "relaxed_in": "r²SCAN", "starting_structure": "a calculated one from the Materials Project"}, "ground_state": {"method": "r²SCAN", "program": "dft", "energy_above_hull_meV_per_atom": 0, "magnetic_order": "ferromagnetic", "kind_of_order_is_decided_in_this_method": false}, "notes_on_the_results": {"notes": ["With 2% less and more volume (steps of 0.02 in ln V), and the shape and atoms relaxed, in the same magnetic order, the pressure changes by +3.91 and −3.60 GPa, which is a bulk modulus of 188 GPa. Each 1% of volume changes a by 0.24%, b by 0.33% and c by 0.44%.", "The integral of the spin density's size, which is 1.47 μB per atom, changes by −0.15% when squeezed and by +0.15% when stretched, so d ln m/d ln V is 0.08. The net moment changes by +0.003 and −0.003 μB per formula unit.", "The remaining notes are on the crystal's structure and ground state.", "The magnetic order is undecided, since the lowest states are too close to rank with confidence."]}, "run_times": {"this_property": ["r²SCAN relaxation in a fixed cell, 6 runs (10 atoms, 9×9×9 k-mesh, spin-polarised): from 24 s (2 steps) to 49 s (4 steps) on 16 vCPUs (AMD EPYC), summing to 3.6 min."]}}